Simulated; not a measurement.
{"title": "The residual resistivity of WC (WC type) with Cu on sites of W, 11.8 for each 100 of all its sites, which is 24% of its W sites", "composition, at.%": {"W": 38.2, "C": 50.0, "Cu": 11.8}, "the perfect crystal": "WC (WC type), P-6m2 (187)", "series": ["The residual resistivity of WC (WC type) with Cu on sites of W", "The residual resistivity of WC (WC type) with defects, about 12 for each 100 of all the crystal's sites", "The residual resistivity of carbides with Cu on sites of the other element, about 12 for each 100 of all the crystal's sites"], "method": "The Kubo–Greenwood formula, summed by our own script on the levels and velocities of plane-wave PAW DFT in VASP 6.6.1, in r²SCAN, PBEsol and LDA, all on structures that PBEsol relaxed at 520 eV on 2×2×2 k-points. Each method has one self-consistent run on each cell, on 8 other inequivalent k-points, at 400 eV, with a Gaussian smearing of 0.1 eV and the PBE PAW datasets C, Cu and W. The runs have no spin, and no moments were tried. A periodic cell conducts perfectly by itself, so each one's conductivity, as a mean over directions, was summed with an added scattering rate η of 0.1 to 0.5 eV (a Lorentzian's half width), and fitted to 1/(ρ + aη) + cη. The result is the cells' mean ρ, and the extrapolation is our own. The atoms are at rest, so it leaves out phonons, as well as grain boundaries, surfaces, spin–orbit coupling and localisation beyond the cell.", "structures found by": "Three supercells of different shapes each had 102 W and 102 C sites. In each, 24 random W atoms were replaced by Cu. Each cell was shaken and relaxed on the learned potential PET-MAD, and PBEsol then relaxed its atoms and its cell. The disorder is frozen in, and wasn't annealed. We didn't calculate whether the crystal would hold so much, or would hold it in this form, so a real film may instead have other defects, clusters or a second phase.", "our tests": "We compared about 680 of our results with about 3 defects for each 100 sites, in PBEsol, with the dilute limit by another method and program, which they needn't match exactly. In hosts with ample carriers, about 530 defects with no spin gave a median of 0.99 times that limit, with four fifths between 0.78 and 1.22 times, and all between 0.3 and 2.5. Another 70 weak scatterers, whose limit is under 5 µΩ·cm, gave 0.8 to 2.3 times, and 34 that were run with spin 0.2 to 1.9. In semimetals and other hosts with few carriers, 46 gave 0.1 to 3.3 times. That leaves out the cases that we call unresolved and ten whose guests lay in another place, and no larger amount was compared. The functionals share these errors, so their spread is no bound on them.", "lab check": "This method narrowly passed its lab check on crystals. r²SCAN (or PBEsol, for three with moments) was off by a factor of 1.32 on average, where our limit for passing is 1.35, against the measured residual resistivities of 21 crystals with 2 to 26% of vacancies or solutes. It gave 0.6 to 1.3 times the measured value, but 3.5 times for one nitride whose perfect crystal is unstable. It put in the right order all ten pairs that differ only in amount, and whose measured values differ by over 20%. None had interstitials or exchanged atoms, and none was of NiAl, TiN, Ru, Mo, Rh or Ir.", "results": {"r²SCAN": {"the residual resistivity, in µΩ·cm": 264, "the same from each cell alone, µΩ·cm": [265, 247, 278], "the same from η of 0.2 to 0.6 eV, µΩ·cm": 263, "the same for the perfect crystal, which should give zero, µΩ·cm": 1.4, "states at the Fermi level, per eV and atom": 0.3, "the perfect crystal's states there": 0.12}, "PBEsol": {"the residual resistivity, in µΩ·cm": 255, "the same from each cell alone, µΩ·cm": [257, 239, 268], "the same from η of 0.2 to 0.6 eV, µΩ·cm": 254, "the same for the perfect crystal, which should give zero, µΩ·cm": 1.1, "states at the Fermi level, per eV and atom": 0.32, "the perfect crystal's states there": 0.15}, "LDA": {"the residual resistivity, in µΩ·cm": 254, "the same from each cell alone, µΩ·cm": [256, 239, 266], "the same from η of 0.2 to 0.6 eV, µΩ·cm": 253, "the same for the perfect crystal, which should give zero, µΩ·cm": 0.9, "states at the Fermi level, per eV and atom": 0.32, "the perfect crystal's states there": 0.16}}, "the methods' range, as % of their mean": 4, "the resistivity over the number of defects for each 100 of all the sites, µΩ·cm": {"r²SCAN": 22, "PBEsol": 22, "LDA": 22}, "each element's rough share of the states at the Fermi level within the atoms' spheres, in r²SCAN, %": {"W": 61, "C": 22, "Cu": 16}, "the relaxed cells, in PBEsol": {"density, g/cm³": 13.7, "the perfect crystal's density, g/cm³": 15.8, "swelling over the perfect crystal with as many sites, % by volume (unsure by 0.5 points or more)": -1.1, "the largest principal strain of any cell against the perfect crystal, at equal volumes, % (unsure by up to 2 points)": 1.3, "rms move of the atoms from their sites, Å": 0.09, "shortest and typical distance from an atom of the first element to the nearest of the second, Å": {"Cu–Cu": [2.57, 2.76], "Cu–W": [2.69, 2.75], "Cu–C": [2.02, 2.13], "W–W": [2.77, 2.81], "W–C": [2.04, 2.12], "C–C": [2.43, 2.73]}}, "the first cell": {"vectors, Å": [[8.716, 0.002, -8.333], [5.807, 10.068, 5.55], [7.263, -7.558, 8.334]], "atoms, Å": [["C", 16.0, -5.94, 1.34], ["C", 14.58, -3.41, -1.36], ["C", 4.36, -0.76, 4.12], ["C", 10.16, -5.8, 6.9], ["C", 2.96, 1.71, 1.38], ["C", 11.72, 1.62, -4.08], ["C", 8.73, -3.32, 4.17], ["C", 8.73, -3.26, 7.04], ["C", 17.42, -3.33, 1.34], ["C", 7.25, -0.75, 1.32], ["C", 7.28, -0.75, 4.26], ["C", 7.21, -0.9, 6.9], ["C", 12.99, -5.93, 4.19], ["C", 5.74, 1.63, -1.39], ["C", 5.74, 1.64, 1.44], ["C", 5.81, 1.7, 4.17], ["C", 14.62, 1.64, -1.4], ["C", 4.49, 4.17, 1.3], ["C", 4.41, 4.16, 4.19], ["C", 18.85, -0.77, 4.15], ["C", 11.54, -3.38, 1.34], ["C", 11.56, -3.4, 4.22], ["C", 11.65, -3.33, 6.95], ["C", 10.08, -0.89, -1.42], ["C", 10.07, -0.89, 1.46], ["C", 10.19, -0.83, 4.17], ["C", 10.19, -0.86, 6.94], ["C", 10.14, -0.87, 9.75], ["C", 8.72, 1.63, -4.1], ["C", 8.69, 1.61, -1.46], ["C", 8.71, 1.62, 1.43], ["C", 8.73, 1.7, 4.12], ["C", 8.74, 1.78, 6.88], ["C", 17.43, 1.78, 1.38], ["C", 7.2, 4.18, -1.51], ["C", 7.23, 4.15, 1.35], ["C", 7.24, 4.2, 4.16], ["C", 7.27, 4.22, 6.91], ["C", 13.09, -0.92, 9.77], ["C", 5.8, 6.72, 4.12], ["C", 14.51, 6.73, -1.41], ["C", 14.51, -3.34, 1.39], ["C", 14.58, -3.37, 4.2], ["C", 13.12, -0.83, -1.31], ["C", 13.02, -0.8, 1.26], ["C", 13.04, -0.85, 4.13], ["C", 13.02, -0.9, 6.88], ["C", 11.64, 1.64, -1.47], ["C", 11.66, 1.65, 1.44], ["C", 11.64, 1.68, 4.09], ["C", 11.62, 1.78, 6.87], ["C", 11.59, 1.73, 9.74], ["C", 20.31, 1.66, 4.15], ["C", 10.15, 4.15, -4.18], ["C", 10.28, 4.13, -1.42], ["C", 10.25, 4.13, 1.33], ["C", 10.11, 4.18, 4.12], ["C", 10.13, 4.19, 6.92], ["C", 10.16, 4.21, 9.71], ["C", 15.98, -0.85, 6.91], ["C", 8.75, 6.78, 1.45], ["C", 8.69, 6.82, 4.24], ["C", 8.66, 6.71, 6.95], ["C", 11.57, -3.38, -4.19], ["C", 7.18, 9.21, 4.1], ["C", 1.38, -0.85, 1.42], ["C", 15.95, -0.9, 1.41], ["C", 16.08, -0.87, 3.97], ["C", 14.6, 1.7, 1.35], ["C", 14.53, 1.81, 4.14], ["C", 14.52, 1.77, 6.94], ["C", 14.45, 1.7, 9.79], ["C", 13.06, 4.29, -1.44], ["C", 13.11, 4.21, 1.33], ["C", 13.18, 4.12, 4.14], ["C", 13.17, 4.14, 7.05], ["C", 12.99, 4.14, 9.64], ["C", 7.21, -5.9, 7.02], ["C", 11.57, 6.69, -1.42], ["C", 11.58, 6.75, 1.34], ["C", 11.64, 6.73, 4.19], ["C", 5.87, -3.33, 1.5], ["C", 5.82, -3.4, 4.15], ["C", 10.19, 9.16, 1.47], ["C", 4.34, -0.81, -1.43], ["C", 4.4, -0.83, 1.5], ["C", 17.41, 1.68, 4.16], ["C", 17.46, 1.58, 6.89], ["C", 15.99, 4.22, 1.36], ["C", 15.97, 4.2, 4.17], ["C", 15.98, 4.26, 6.93], ["C", 10.23, -5.89, 4.11], ["C", 14.5, 6.72, 1.38], ["C", 8.69, -3.37, -1.36], ["C", 8.77, -3.41, 1.38], ["C", 13.04, 9.22, -1.38], ["C", 7.24, -0.86, -4.19], ["C", 7.24, -0.87, -1.33], ["C", 18.89, 4.21, 4.15], ["C", 12.99, -5.94, 1.38], ["C", 11.54, -3.38, -1.32], ["C", 10.17, -0.84, -4.16], ["Cu", 2.92, 0.06, 0.0], ["Cu", 8.74, -4.98, 5.64], ["Cu", 7.28, -2.53, 2.82], ["Cu", 18.86, -2.48, 2.8], ["Cu", 8.72, -0.04, 8.32], ["Cu", 7.18, 2.44, -0.05], ["Cu", 14.51, -5.09, 2.81], ["Cu", 13.07, -2.58, -2.77], ["Cu", 13.07, -2.49, 2.73], ["Cu", 11.72, 0.13, -0.02], ["Cu", 11.65, -0.13, 8.31], ["Cu", 10.13, 2.44, -5.51], ["Cu", 10.43, 2.45, -0.04], ["Cu", 8.78, 4.95, -2.59], ["Cu", 8.77, 5.13, 0.01], ["Cu", 8.66, 4.96, 2.64], ["Cu", 14.56, 0.06, 2.96], ["Cu", 14.45, 0.07, 5.74], ["Cu", 14.57, -0.03, 8.3], ["Cu", 13.2, 2.56, 0.0], ["Cu", 11.68, 4.99, 2.82], ["Cu", 11.63, 5.0, 5.41], ["Cu", 10.16, 7.63, 5.59], ["Cu", 15.95, 2.59, 8.34], ["W", 21.75, 2.49, 5.54], ["W", 5.83, -5.04, 5.55], ["W", 4.36, -2.51, 2.8], ["W", 10.15, -7.55, 5.57], ["W", 2.9, 0.02, 2.75], ["W", 8.75, -5.04, 2.87], ["W", 8.74, -5.05, 8.37], ["W", 7.21, -2.56, 0.09], ["W", 7.26, -2.53, 5.53], ["W", 18.83, 2.48, 8.34], ["W", 5.8, -0.02, -2.76], ["W", 5.73, -0.01, 0.02], ["W", 5.82, 0.04, 2.8], ["W", 5.82, 0.01, 5.6], ["W", 4.37, 2.53, 0.0], ["W", 4.35, 2.52, 2.79], ["W", 11.6, -5.05, 0.01], ["W", 11.63, -5.01, 2.79], ["W", 11.62, -5.05, 5.56], ["W", 10.15, -2.54, -2.77], ["W", 10.12, -2.51, 0.02], ["W", 10.16, -2.54, 2.8], ["W", 10.15, -2.5, 5.58], ["W", 10.2, -2.48, 8.41], ["W", 8.68, 0.02, -5.55], ["W", 8.69, -0.04, -2.76], ["W", 8.71, 0.04, 0.01], ["W", 8.7, -0.01, 2.79], ["W", 8.74, 0.02, 5.62], ["W", 7.26, 2.49, -2.78], ["W", 7.26, 2.53, 2.69], ["W", 7.28, 2.54, 5.52], ["W", 5.93, 5.05, -0.06], ["W", 5.81, 5.0, 2.74], ["W", 5.81, 5.05, 5.53], ["W", 14.51, -5.04, 0.08], ["W", 13.06, -2.53, 0.01], ["W", 13.09, -2.51, 5.44], ["W", 11.65, -0.04, -2.71], ["W", 11.68, -0.04, 2.71], ["W", 11.65, 0.01, 5.59], ["W", 11.59, 0.0, 11.02], ["W", 10.17, 2.5, -2.76], ["W", 10.17, 2.54, 2.65], ["W", 10.18, 2.56, 5.49], ["W", 10.16, 2.51, 8.29], ["W", 8.75, 5.07, 5.45], ["W", 8.71, 5.05, 8.29], ["W", 7.27, 7.54, 2.7], ["W", 7.24, 7.59, 5.53], ["W", 15.96, -2.53, 0.04], ["W", 15.98, -2.59, 2.88], ["W", 14.57, -0.02, 0.09], ["W", 13.1, 2.52, -2.71], ["W", 13.11, 2.53, 2.69], ["W", 13.09, 2.55, 5.53], ["W", 13.07, 2.46, 8.33], ["W", 13.02, 2.53, 11.1], ["W", 11.62, 5.02, -2.84], ["W", 11.57, 5.03, 0.02], ["W", 11.6, 5.01, 8.27], ["W", 10.11, 7.53, 0.03], ["W", 10.17, 7.53, 2.87], ["W", 17.4, 0.03, 2.67], ["W", 17.35, -0.05, 5.51], ["W", 15.99, 2.55, -0.03], ["W", 15.98, 2.54, 2.77], ["W", 15.96, 2.49, 5.61], ["W", 14.5, 5.05, -0.02], ["W", 14.52, 5.03, 2.77], ["W", 14.51, 5.02, 5.59], ["W", 13.04, 7.54, -2.82], ["W", 13.03, 7.54, -0.01], ["W", 13.04, 7.5, 2.8], ["W", 18.86, 2.54, 2.76], ["W", 18.86, 2.49, 5.55], ["W", 17.43, 5.06, 2.77], ["W", 15.97, 7.56, -0.01]]}, "run_times": ["relaxations with the learned potential PET-MAD, and not DFT, 4 runs (204 atoms): 20 to 48 s each on 4 vCPUs (Intel Xeon).", "PBEsol relaxation, in VASP, 8 runs (204 atoms): 679 to 6,848 s each on 32 vCPUs (AMD EPYC, Intel Xeon).", "r²SCAN single point with optical matrix elements, in VASP, 6 runs (204 atoms): 1,204 to 2,851 s each on 32 vCPUs (AMD EPYC, Intel Xeon).", "PBEsol single point with optical matrix elements, in VASP, 6 runs (204 atoms): 882 to 2,101 s each on 32 vCPUs (AMD EPYC).", "LDA single point with optical matrix elements, in VASP, 6 runs (204 atoms): 912 to 3,192 s each on 32 vCPUs (AMD EPYC, Intel Xeon)."]}